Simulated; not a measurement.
{"formula": "Sr4BiAsO", "space_group": "I4mm", "property": "lattice thermal conductivity", "of": {"temperature_K": 300}, "method": {"name": "the phonons' Boltzmann equation with three-phonon, four-phonon and isotope scattering, and wave-like tunnelling between branches, on forces from r²SCAN+rVV10", "program": "The DFT code, phono3py 4.13 and FourPhonon 1.3, with our own scripts for the force constants", "known_error": "In our test of r²SCAN near 300 K on 44 crystals that are bonded in three dimensions, it lay typically 13% above single crystals' measured values and 50% above polycrystals', and one in ten was off by a factor of 2."}, "notes": ["Bi and As are ordered here on sites with like surroundings, over which a real sample may mix them at random. The conductivity is the ordered model's. Scattering by disorder is left out, so the disordered alloy's may be several times lower, above all where it mixes unlike masses.", "The conductivity is a mean over directions, for the perfect lattice as it is at 0 K, whether or not that survives to this temperature.", "The force constants were fitted to the forces in 148 randomly displaced supercells, with Born charges found by perturbation theory with r²SCAN.", "The strongest bonds set the cubic forces' share, which says little of a loosely held atom.", "The carriers' medians are weighted by the heat that each mode carries, and that of the free path needn't be the product of the other two. These medians follow whichever modes still carry the heat, so more scattering can raise them.", "Branches are counted from the lowest at each wavevector.", "The phonons' mesh has 1,350 wavevectors, and a listed mode's share of the heat is that of all its equivalent wavevectors together. The modes nearest Γ also stand for the longer waves that the mesh misses, so their shares, and those of the lowest frequencies, depend on the mesh.", "Tunnelling between branches is in the conductivity, and is left out of the shares of the heat and of the medians.", "An element's sites are numbered in the order in which the structure lists them.", "Wavevectors q are in the reciprocal axes of the conventional cell.", "The vibrations are calculated without spin–orbit coupling, which can shift them with such heavy atoms.", "The remaining notes are on the crystal's structure and ground state.", "Without spin–orbit coupling, the gap in r²SCAN+rVV10 of a compound of Pb, Bi or Po can be far wider than the real one, as it is in PbTe and Bi₂Te₃.", "With spin–orbit coupling a gap in r²SCAN+rVV10 is usually too narrow, so it needn't be nearer the real one than the gap without."], "structure": {"cell": {"a": 4.888, "c": 17.271}, "sites": [["Sr", "2a", 0, 0, 0], ["Sr", "2a", 0, 0, 0.3514], ["Sr", "4b", 0, 0.5, 0.1586], ["Bi", "2a", 0, 0, 0.8036], ["As", "2a", 0, 0, 0.5315], ["O", "2a", 0, 0, 0.143]], "relaxed_in": "r²SCAN+rVV10", "starting_structure": "a calculated one, made by putting other elements into a structure from the Materials Project or the Crystallography Open Database and relaxing it with the learned potential PET-OMat"}, "values": {"conductivity_W_per_m_K": 1.9, "conductivity_by_axis_W_per_m_K": {"a": 2.1, "b": 2.1, "c": 1.5}, "isotopically_pure_conductivity_W_per_m_K": 1.9, "conductivity_in_100_nm_grains_W_per_m_K": 1.4, "conductivity_by_axis_within_one_100_nm_grain_W_per_m_K": {"a": 1.6, "b": 1.6, "c": 1.0}, "frequency_below_which_heat_is_carried_in_100_nm_grains_cm-1": {"50%": 55, "90%": 295}, "percent_of_heat_by_the_lowest_three_branches_in_100_nm_grains": 52, "lattice_thermal_diffusivity_mm2_per_s": 1.4, "isochoric_heat_capacity_MJ_per_m3_K": 1.34, "heat_carriers": {"median_free_path_nm": 23, "median_speed_km_per_s": 2.2, "median_lifetime_ps": 11, "percent_of_heat_capacity_that_carries_half_the_heat": 1.1}, "frequency_below_which_heat_is_carried_cm-1": {"50%": 39, "90%": 203}, "percent_of_heat_by_frequency_cm-1": {"0 to 50": 60, "50 to 100": 16, "100 to 150": 9, "150 to 200": 5, "200 to 250": 2, "250 to 300": 1, "300 to 350": 2, "over 350": 5}, "percent_of_heat_by_branch": {"1": 22, "2": 18, "3": 24, "4": 1, "5": 3, "6": 2, "7 to 21": 30}, "modes_that_carry_the_most_heat": [{"branch": 1, "at": "q = (1/15, 0, 0)", "equivalent_wavevectors": 4, "frequency_cm-1": 10, "speed_km_per_s": 2.3, "lifetime_ps": 170, "percent_of_heat": 4.5}, {"branch": 3, "at": "q = (1/15, 0, 1/3)", "equivalent_wavevectors": 8, "frequency_cm-1": 30, "speed_km_per_s": 3.6, "lifetime_ps": 28, "percent_of_heat": 4.4}, {"branch": 3, "at": "q = (1/15, 0, 0)", "equivalent_wavevectors": 4, "frequency_cm-1": 19, "speed_km_per_s": 4.0, "lifetime_ps": 45, "percent_of_heat": 3.6}, {"branch": 3, "at": "q = (1/15, 1/15, 1/3)", "equivalent_wavevectors": 8, "frequency_cm-1": 34, "speed_km_per_s": 3.5, "lifetime_ps": 19, "percent_of_heat": 2.4}, {"branch": 3, "at": "q = (0, 0, 1/3)", "equivalent_wavevectors": 2, "frequency_cm-1": 25, "speed_km_per_s": 3.8, "lifetime_ps": 40, "percent_of_heat": 2.2}, {"branch": 1, "at": "q = (1/15, 0, 1/3)", "equivalent_wavevectors": 8, "frequency_cm-1": 18, "speed_km_per_s": 2.3, "lifetime_ps": 34, "percent_of_heat": 2.0}, {"branch": 2, "at": "q = (1/15, 0, 1/3)", "equivalent_wavevectors": 8, "frequency_cm-1": 19, "speed_km_per_s": 2.3, "lifetime_ps": 32, "percent_of_heat": 2.0}, {"branch": 1, "at": "q = (1/15, 1/15, 0)", "equivalent_wavevectors": 4, "frequency_cm-1": 15, "speed_km_per_s": 2.3, "lifetime_ps": 77, "percent_of_heat": 1.8}], "heat_capacity_weighted_anharmonic_linewidth_percent_of_frequency": 2.9, "cubic_forces_at_classical_thermal_displacements_percent_of_harmonic": 17, "four_phonon_percent_of_heat_carrying_phonons_scattering": 10, "tunnelling_percent_of_conductivity": 6}, "ground_state": {"method": "r²SCAN+rVV10", "program": "dft", "energy_above_hull_meV_per_atom": 0, "magnetic_order": "none"}, "notes_on_the_results": {"notes": ["The conductivity would be 14% higher without four-phonon scattering, and 3% lower in the relaxation-time approximation.", "Our own correction for the longest sound waves, which phono3py's mesh samples poorly, gives 11% of the conductivity.", "The grains' walls are taken to scatter every phonon. The conductivity in grains includes 0.12 W/(m K) of tunnelling, which was calculated again with the walls' scattering added to the modes' widths. The values by axis within one grain include tunnelling.", "Tunnelling isn't calculated again for the mean values without four-phonon scattering and with one isotope of each element, but is held at 0.12 W/(m K).", "By the fitted force constants, the lowest optical mode at Γ is 63 cm⁻¹, moving the atoms mostly perpendicular to c, with 49% of its kinetic energy on Bi and 44% on Sr (34% on Sr1); and the lowest mode of the waves that double the cell, at the zone-boundary point q = (0, 0, 1), is 34 cm⁻¹, moving the atoms mostly perpendicular to c, with 45% of its kinetic energy on Bi, 42% on Sr (31% on Sr3) and 10% on As. Under 40 cm⁻¹ the fit can be off by tens of cm⁻¹, and can hide a weak instability. A mode can be low because its atoms are heavy, so these shares needn't show which atom is held most loosely.", "A separate calculation of its harmonic spectrum, by frozen waves, found no imaginary mode at its own wavevectors."]}, "run_times": {"this_property": ["Drawing of randomly displaced supercells: 2 s on 4 vCPUs (AMD EPYC).", "r²SCAN+rVV10 single point, 120 runs: from 8 s (28 atoms, 8 k-points) to 37 s (35 atoms, 3×3×3 k-mesh) on 16 vCPUs (AMD EPYC), summing to 24 min.", "r²SCAN+rVV10 single point, 32 runs (21 atoms, 12 k-points): 16 to 26 s each on 4 vCPUs (AMD EPYC), summing to 12 min.", "r²SCAN DFPT permittivity and Born charges with their ground state (7 atoms, 147 k-points, 1,176-point k-mesh for the density and further k-points of its own for the field's response): 57 s on 16 vCPUs (AMD EPYC).", "phono3py and FourPhonon, phonon Boltzmann transport with three-phonon scattering and randomly sampled four-phonon processes, after a fit of force constants to given forces (7 atoms, 1,350 three-phonon q-points): 2.5 min on 16 vCPUs (Intel Xeon).", "Together these used 8.1 vCPU-hours."]}}